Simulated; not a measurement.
{"formula": "CaLa3O4Se3", "space_group": "Amm2", "property": "surface energy and work function", "of": {"face": "(1 0 0)", "terminations": ["CaO, with Se at 1.40 Å beneath it as cut", "Se, with LaO at 0.67 Å beneath it as cut"]}, "method": {"name": "r²SCAN on a slab", "program": "dft", "known_error": "In our r²SCAN tests, work functions were 0.2 eV too low on average and up to 0.7 (37 faces of 16 crystals), and five elements' mean surface energies within 21% of measurement; compounds' are untested."}, "notes": ["The surface stress is rough: in our test on one face of a metal, it went from 0.8 to 1.9 N/m with the mesh and the thickness.", "The cut breaks 7.1 Ca–Se (3.32 Å), 3.5 Ca–O (2.31 Å), 3.5 La–O (2.26 Å) and 3.5 Se–Se (2.79 Å) bonds per nm², for the two new faces together.", "The slab's two sides differ, so its energy and stress are their means, and any pair of numbers is in the order of the terminations.", "The slab is bare and stoichiometric. A learned potential (PET-OMat) chose its cut and starting positions, from which r²SCAN relaxed it, with its middle held. A reconstruction may have been missed, and no other thickness was tried."], "caution": "Some of these results are doubtful; see the notes after them.", "values": {"mean_surface_energy_J_per_m2": 0.67, "work_function_eV": null, "mean_tensile_surface_stress_averaged_over_directions_N_per_m": 0.6, "outer_atoms_move_out_from_slab_middle_A": [{"Ca": -0.19, "O": -0.04}, {"Se": -0.31}]}, "structure": {"cell": {"a": 8.11, "b": 4.169, "c": 13.592}, "sites": [["Ca", "2a", 0, 0, 0], ["La", "2b", 0.5, 0, 0.0174], ["La", "4c", 0.2519, 0, 0.3432], ["O", "2a", 0, 0, 0.414], ["O", "2b", 0.5, 0, 0.4361], ["O", "4c", 0.2569, 0, 0.927], ["Se", "2b", 0.5, 0, 0.7017], ["Se", "4c", 0.1721, 0, 0.6599]], "relaxed_in": "r²SCAN", "starting_structure": "a calculated one, made by putting other elements into a structure from the Materials Project or the Crystallography Open Database and relaxing it with the learned potential PET-OMat", "slab": {"atoms": 22, "thickness_A": 16.2, "surface_cell": {"a": 4.17, "b": 7.11, "gamma": 72.9}}}, "ground_state": {"method": "r²SCAN", "program": "dft", "energy_above_hull_meV_per_atom": 43, "magnetic_order": "none"}, "notes_on_the_results": {"notes": ["The crystal has next to no gap, but the slab has one of 0.62 eV, and its Fermi level is taken at the middle of that. So its levels are unreliable, and aren't given as values.", "By its gap, even the slab's middle seems to have lost the crystal's carriers. So the surface energy and stress may depend on the slab's thickness, and needn't be a thick crystal's.", "Relaxed in a learned potential, the crystal itself gains a little by distorting, which may have lowered this surface energy by up to 0.03 J/m².", "Another cut of this face gives 0.67 J/m², as the mean of its two sides.", "Another cut of this face gives 0.68 J/m²."]}, "run_times": {"this_property": ["The learned potential PET-OMat, first guess at the structure, which DFT may not use (11 atoms): 15 s on 4 vCPUs (AMD EPYC).", "The learned potential PET-OMat, screening and relaxations of candidate slabs, 3 runs (at most 112 atoms): from 56 s (1 face) to 3.9 min (13 faces) on 16 vCPUs, summing to 6.0 min.", "r²SCAN relaxation in a fixed cell, 5 runs (cell with vacuum): from 40 s (22 atoms, 81 k-points, 6 steps) to 3.3 min (66 atoms, 15 k-points, 7 steps) on 16 vCPUs, summing to 7.8 min.", "r²SCAN single point, 2 runs: 2.9 min (11 atoms, 924 k-points) and 3.5 min (44 atoms, 42 k-points, cell with vacuum) on 4 vCPUs.", "r²SCAN single point, 7 runs: from 34 s (11 atoms, 832 k-points) to 3.6 min (66 atoms, 28 k-points, cell with vacuum) on 16 vCPUs, summing to 12 min.", "r²SCAN single point with band energies, 3 runs (cell with vacuum): from 58 s to 2.3 min (both of those: 22 atoms, 104 k-points, bands at 32 k-points) on 16 vCPUs, summing to 5.0 min.", "Together these used 8.6 vCPU-hours.", "These runs were for 5 cuts of its faces together."]}}